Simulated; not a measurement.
{"formula": "Rh2Si", "space_group": "Pnma", "property": "relaxed structure and ground state", "method": {"name": "PBEsol", "program": "dft", "in_general": "The crystal is relaxed with density functional theory in a plane-wave PAW code, using PBEsol, a GGA functional, with spin. DFT starts from a learned potential's guess (PET-MAD or PET-OMat) where that lies near the starting structure, and from the starting structure too where the guess goes far. A few collinear magnetic orders are tried wherever a moment survives, and the relaxation keeps the starting symmetry unless such an order lowers it. All this is at 0 K, for perfectly ordered crystals, without zero-point energy, spin–orbit coupling, a Hubbard U or long-range dispersion forces."}, "structure": {"cell": {"a": 5.361, "b": 3.921, "c": 7.393}, "sites": [["Rh", "4c", 0.0266, 0.25, 0.2006], ["Rh", "4c", 0.1617, 0.25, 0.5696], ["Si", "4c", 0.2171, 0.25, 0.895]], "relaxed_in": "PBEsol", "starting_structure": "a calculated one from the Materials Project", "before_relaxation": {"space_group": "Pnma", "cell": {"a": 5.457, "b": 3.926, "c": 7.376}, "sites": [["Rh", "4c", 0.027, 0.25, 0.1964], ["Rh", "4c", 0.159, 0.25, 0.5699], ["Si", "4c", 0.2232, 0.25, 0.8937]]}}, "values": {"volume_Å3_per_atom": 12.95, "density_g_per_cm3": 10.0, "formation_energy_eV_per_atom": -0.775, "band_gap_eV": 0.0, "magnetic_order": "none"}, "notes_on_the_results": {"notes": ["Relaxed Rh₂Si: space group Pnma, 12 atoms in the primitive cell, 12.95 Å³ per atom, 10.00 g/cm³", "Neighbours: Rh1 has 5 Si (2 at 2.46, 1 at 2.48 and 2 at 2.79 Å) and 8 Rh at 2.75 to 2.82 Å. Rh2 has 5 Si (4 at 2.40 to 2.44 and 1 at 2.99 Å) and 8 Rh at 2.75 to 2.82 Å. Si has 10 Rh (7 at 2.40 to 2.48 and 3 at 2.79 to 2.99 Å). The shortest Si–Si distance is 3.42 Å.", "Formation energy: −0.775 eV per atom, from fcc Rh (space group Fm-3m) and Si (space group Fd-3m).", "Magnetism: no moments. No lower state came from starting with parallel or opposed spins.", "Band gap (PBEsol): none, so it is a metal. The density of states at the Fermi level, averaged over about 0.1 eV, is 0.77 per eV per atom."]}, "run_times": {"this_calculation": ["PBEsol single point, 11 runs (12 atoms): from 5 s (210 k-points, light settings) to 20 s (210 k-points, spin-polarised, light settings) on 4 vCPUs (AMD EPYC), summing to 2.2 min.", "PBEsol relaxation (12 atoms, 240 k-points, 7 steps): 7 s on 16 vCPUs (AMD EPYC).", "PBEsol single point with band energies (12 atoms, 280 k-points, bands at 250 k-points): 8 s on 16 vCPUs (AMD EPYC).", "Together these used 13 vCPU-minutes."]}}